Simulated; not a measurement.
{"formula": "SrBi2ZrO6", "space_group": "R3", "property": "electric field gradients and quadrupole couplings", "method": {"name": "r²SCAN", "program": "dft", "known_error": "In our tests on 74 crystals, 83 quadrupole couplings of various elements lay typically 10% from the measured ones, and within 25% four times in five, though small ones can be far off."}, "notes": ["The gradients are for atoms at rest. Vzz is the tensor's principal value of largest size. A coupling is the size of eQVzz/h, for the isotope's tabulated quadrupole moment Q (Stone, IAEA, INDC(NDS)-0833, 2021, and for Bi arXiv:2503.19488). A site's number counts its element's sites in the structure's order. The gradients are calculated with harder PAW data than usual, which can change the gradients at elements other than Bi by about a tenth.", "Spin–orbit coupling is left out, which can move the gradients at and beside Bi. In our tests it moved some heavy elements' by next to nothing, and Bi's in Bi₂Se₃ by over half.", "The remaining notes are on the crystal's structure and ground state.", "With spin–orbit coupling a gap in r²SCAN is usually too narrow, so it needn't be nearer the real one than the gap without."], "values": {"sites": {"Sr": {"Vzz_1e21_V_per_m2": 7.33, "asymmetry": 0.0, "isotope": "87Sr", "quadrupole_coupling_size_MHz": 54.0, "highest_NQR_line_MHz": 9.0}, "Bi1": {"Vzz_1e21_V_per_m2": -10.4, "asymmetry": 0.0, "Vzz_axis": "along c", "isotope": "209Bi", "quadrupole_coupling_size_MHz": 107, "highest_NQR_line_MHz": 17.8}, "Bi2": {"Vzz_1e21_V_per_m2": -49.6, "asymmetry": 0.0, "Vzz_axis": "along c", "isotope": "209Bi", "quadrupole_coupling_size_MHz": 506, "highest_NQR_line_MHz": 84.3}, "Zr": {"Vzz_1e21_V_per_m2": 6.81, "asymmetry": 0.0, "isotope": "91Zr", "quadrupole_coupling_size_MHz": 29.0, "highest_NQR_line_MHz": 8.69}, "O1": {"Vzz_1e21_V_per_m2": 3.71, "asymmetry": 0.48, "isotope": "17O", "quadrupole_coupling_size_MHz": 2.3, "highest_NQR_line_MHz": 0.662}, "O2": {"Vzz_1e21_V_per_m2": 6.26, "asymmetry": 0.34, "isotope": "17O", "quadrupole_coupling_size_MHz": 3.87, "highest_NQR_line_MHz": 1.14}}}, "structure": {"cell": {"a": 6.033, "c": 15.099}, "sites": [["Sr", "3a", 0, 0, 0], ["Bi", "3a", 0, 0, 0.2217], ["Bi", "3a", 0, 0, 0.7203], ["Zr", "3a", 0, 0, 0.5118], ["O", "9b", 0.0079, 0.4079, 0.7895], ["O", "9b", 0.078, 0.6717, 0.2832]], "relaxed_in": "r²SCAN", "starting_structure": "a calculated one from the Alexandria database"}, "ground_state": {"method": "r²SCAN", "program": "dft", "energy_above_hull_meV_per_atom": 92, "magnetic_order": "none"}, "notes_on_the_results": {"notes": ["By Löwdin's projections, Bi1's p orbital along the axis of Vzz holds 0.55 electrons, and the two across it 0.52 each on average; Bi2's p orbital along the axis of Vzz holds 0.65 electrons, and the two across it 0.52 each on average. These counts move charge from anions to cations, so they compare only between sites with like neighbours, and to about 0.03 electron. In our tests an imbalance of under 0.2 electron followed the gradient poorly.", "The remaining notes are on the crystal's structure and ground state.", "Without spin–orbit coupling, a wide gap in r²SCAN of an oxide of Bi is typically within about 10% of the measured edge of absorption."]}, "run_times": {"this_property": ["r²SCAN single point with electric field gradients (10 atoms, 6×6×6 k-mesh, 800 eV cutoff): 22 s on 4 vCPUs (AMD EPYC).", "r²SCAN single point (10 atoms, 6×6×6 k-mesh): 15 s on 4 vCPUs (AMD EPYC).", "Together these used 2.5 vCPU-minutes."]}}